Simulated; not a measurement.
{"reaction": "Zn(dmp)2 → Zn(dmp) + dmp", "what": "Loss of dmp from bis(3-dimethylaminopropyl)zinc as a radical, in the gas", "ligands": {"dmp": "3-dimethylaminopropyl"}, "about": "Each species is calculated as one uncharged molecule in vacuum, in its lowest form found, whatever its form in a real solid, liquid or vapour. Molecules are chosen to fill series, and some have never been made.", "series": ["Loss of dmp from M(dmp)2 as a radical, in the gas", "Loss of X from ZnX2 as a radical, in the gas", "Loss of dmp from Zn(dmp)Z as a radical, in the gas"], "method": {"program": "The DFT code, in Gaussian basis sets, with all electrons and scalar relativity (X2C).", "structures": "Shapes, conformers and spins were searched with the learned potential OrbMol-v2. The lowest few of each spin were then relaxed in PBE0-D3(BJ), which also gave the harmonic vibrations. That used x2c-TZVPPall on C and H, and the energies' basis on other atoms.", "energies": "Single points on those structures, each with a search for lower electronic states, in x2c-TZVPPall (quadruple zeta from K on) with added diffuse functions, and with no counterpoise correction. Open shells are unrestricted, and so is a singlet where that lowers it. Each species has the spin that is lowest in ωB97M-V, which is the main method. ωB97M(2) is a double hybrid.", "CCSD(T)": "On restricted Hartree–Fock orbitals, in x2c-TZVPPall, plus MP2's change on going to x2c-QZVPPall with added diffuse functions. Hf to Hg instead have cc-pwCVTZ-PP and cc-pwCVQZ-PP, with core potentials. The valence is correlated, with any shells just under it, and the rest is frozen. It isn't extrapolated to a complete basis.", "thermal_terms": "An ideal gas at 1 bar, of rigid rotors with PBE0-D3(BJ)'s unscaled harmonic vibrations. The entropy of modes under about 100 cm⁻¹ is damped by Grimme's formula. Only one conformer counts, so entropies and free energies of floppy molecules are rough. All the methods share these terms, and the spin–orbit shift.", "charges_and_bond_orders": "Intrinsic charges and spin populations come from the DFT code's own form of intrinsic atomic orbitals, and bond orders are Wiberg–Mayer indices in similar orbitals.", "spin_orbit_coupling": "Only degenerate radicals' first-order lowering is counted, from their PBE0 orbitals, or for a free atom from the DFT code's built-in PBE atom."}, "check_against_measurements": "This reaction counts as unchecked, as the check had too few cases like it. On 36 measured main-group bond enthalpies (nearly all to H, halogens or alkyls, and none of them to Ga or In), ωB97M-V is off by a mean of 10 kJ/mol (3.1%), and passes the marks that were set beforehand.", "check_of_the_search": "Of 139 random reactions that were searched again, with 2.5 times the effort and other random starts, 0 of 263 species and 2 of 32 saddles came out over 4 kJ/mol lower. The largest fall in a barrier was 41 kJ/mol (13%). The reaction enthalpies moved by a mean of 0.1 kJ/mol (0.04%). That leaves out 1 whose repeat hadn't ended.", "products_less_reactants": {"enthalpy_at_298_K_kJ_per_mol": {"ωB97M-V": 329.6, "PBE0-D3(BJ)": 309.8, "r²SCAN-D4": 300.8, "ωB97M(2)": 335.6, "CCSD(T)": 346.2}, "agreement": "The 5 values agree on its sign. They span 45 kJ/mol, or 14% of ωB97M-V's.", "its_parts_kJ_per_mol": {"ωB97M-V electronic energy": 341.8, "spin–orbit shift": 0.0, "PBE0-D3(BJ) zero-point energy": -14.8, "heating to 298 K": 2.6}, "PBE0-D3(BJ)_entropy_at_298_K_J_per_mol_K": 233, "ωB97M-V_Gibbs_energy_at_1_bar_kJ_per_mol": {"298 K": 260, "500 K": 211, "700 K": 162}, "D3(BJ)_dispersion's_part_of_PBE0's_value_kJ_per_mol": 27.6}, "the_broken_bond_in_PBE0-D3(BJ)": {"ligand": "dmp", "binds": "by 2 of its 2 possible donor atoms", "distances_Å": {"Zn–C": 1.984, "Zn–N": 2.37}, "sum_of_those_bonds'_orders": 0.56, "ligand's_intrinsic_charge_e": -0.62, "ligand's_Bader_charge_e": -0.44, "electronic_energy_to_part_the_unrelaxed_fragments_kJ_per_mol": 370, "their_relaxation_afterwards_kJ_per_mol": {"the rest": -2, "the ligand": -46}}, "ceilings_on_the_rate": {"method": "A rough ceiling, as no path was searched: the equilibrium constant, times the rate at which the two products would rejoin if every collision of hard spheres 5 Å across did so, and at most kT/h. A barrier to rejoining, a change of spin or the need to line up makes the real rate lower, perhaps by powers of ten. It's the forward rate alone, in the high-pressure limit, so a small molecule at a reactor's pressure can be far slower, and a surface far faster. The rates aren't checked against measurements, and an error of 10 kJ/mol changes one 8-fold at 300 °C. The methods share their entropies, whose error can be tenfold too, and isn't in the spread.", "200 °C": {"log10_of_the_rate_per_s": {"ωB97M-V": -14.3, "PBE0-D3(BJ)": -12.1, "r²SCAN-D4": -11.1, "ωB97M(2)": -15.0, "CCSD(T)": -16.1}, "spread_across_methods_in_powers_of_ten": 5.0, "in_ωB97M-V": {"set_by": "the products' parting", "ΔH_kJ_per_mol": 329, "log10_of_the_prefactor_of_exp(−ΔH/RT)_per_s": 22.0}}, "300 °C": {"log10_of_the_rate_per_s": {"ωB97M-V": -7.9, "PBE0-D3(BJ)": -6.1, "r²SCAN-D4": -5.3, "ωB97M(2)": -8.5, "CCSD(T)": -9.4}, "spread_across_methods_in_powers_of_ten": 4.1, "in_ωB97M-V": {"set_by": "the products' parting", "ΔH_kJ_per_mol": 328, "log10_of_the_prefactor_of_exp(−ΔH/RT)_per_s": 22.0}}, "400 °C": {"log10_of_the_rate_per_s": {"ωB97M-V": -3.5, "PBE0-D3(BJ)": -1.9, "r²SCAN-D4": -1.2, "ωB97M(2)": -3.9, "CCSD(T)": -4.7}, "spread_across_methods_in_powers_of_ten": 3.5, "in_ωB97M-V": {"set_by": "the products' parting", "ΔH_kJ_per_mol": 327, "log10_of_the_prefactor_of_exp(−ΔH/RT)_per_s": 21.9}}}, "species": [{"species": "Zn(dmp)2", "name": "bis(3-dimethylaminopropyl)zinc", "formula": "C10H24N2Zn", "spin": "singlet", "starts_relaxed": {"by the learned potential": 32, "by DFT, until clearly higher": 1}, "in_PBE0-D3(BJ)": {"bonds_to_the_centre": [{"ligand": "dmp", "count": 2, "binds": "by 2 of its 2 possible donor atoms", "distances_Å": {"Zn–C": 1.984, "Zn–N": 2.37}, "sum_of_those_bonds'_orders": 0.56, "ligand's_intrinsic_charge_e": -0.62}], "angles_degrees": {"C–Zn–C": [164], "C–Zn–N": [84, 105], "N–Zn–N": [106]}, "centre's_charge_e": {"intrinsic": 1.24, "Bader": 0.87}, "dipole_moment_D": 2.58, "highest_filled_level_eV": -5.68, "orbital_gap_eV": 5.39, "zero_point_energy_kJ_per_mol": 879.0, "entropy_at_298_K_J_per_mol_K": 534, "strongest_harmonic_infrared_bands_[cm⁻¹,km/mol]": [[2975, 368], [3004, 113], [3017, 159], [3070, 84], [3087, 140]], "atoms_Å": "Zn 0.000 0.000 0.000; C 0.219 -0.338 1.942; C -0.929 -1.214 2.436; C -2.255 -0.820 1.801; N -2.195 -0.827 0.341; C -3.327 -0.144 -0.248; C -2.096 -2.174 -0.192; H 0.185 0.628 2.465; H 1.179 -0.786 2.209; H -0.723 -2.266 2.216; H -1.065 -1.169 3.524; H -2.499 0.203 2.104; H -3.075 -1.468 2.154; H -3.194 -0.075 -1.329; H -3.404 0.865 0.158; H -4.277 -0.665 -0.049; H -1.199 -2.666 0.182; H -2.025 -2.129 -1.279; H -2.970 -2.784 0.081; C 0.245 0.041 -1.968; C 0.520 1.475 -2.413; C -0.341 2.477 -1.657; N -0.194 2.352 -0.208; C 1.108 2.804 0.247; C -1.239 3.059 0.502; H -0.684 -0.310 -2.437; H 1.031 -0.625 -2.331; H 1.576 1.721 -2.264; H 0.336 1.634 -3.483; H -1.393 2.282 -1.888; H -0.124 3.510 -1.977; H 1.899 2.218 -0.221; H 1.183 2.666 1.326; H 1.274 3.866 0.013; H -1.179 4.149 0.352; H -2.216 2.724 0.154; H -1.161 2.855 1.571"}}, {"species": "Zn(dmp)", "name": "(3-dimethylaminopropyl)zinc", "formula": "C5H12NZn", "spin": "doublet", "⟨S²⟩_in_ωB97M-V": 0.755, "starts_relaxed": {"by the learned potential": 24, "by DFT, until clearly higher": 1}, "in_PBE0-D3(BJ)": {"bonds_to_the_centre": [{"ligand": "dmp", "count": 1, "binds": "by 2 of its 2 possible donor atoms", "distances_Å": {"Zn–C": 2.026, "Zn–N": 2.359}, "sum_of_those_bonds'_orders": 0.67, "ligand's_intrinsic_charge_e": -0.63}], "angles_degrees": {"C–Zn–N": [85]}, "centre's_charge_e": {"intrinsic": 0.63, "Bader": 0.34}, "centre's_intrinsic_spin_population": 0.6, "dipole_moment_D": 3.16, "highest_filled_level_eV": -4.16, "orbital_gap_eV": 2.78, "zero_point_energy_kJ_per_mol": 437.7, "entropy_at_298_K_J_per_mol_K": 397, "strongest_harmonic_infrared_bands_[cm⁻¹,km/mol]": [[2979, 62], [2987, 140], [3014, 77], [3079, 35], [3097, 28]], "atoms_Å": "Zn 0.000 0.000 0.000; C -0.012 1.378 -1.485; C 1.052 2.411 -1.151; C 2.317 1.770 -0.595; N 2.061 0.974 0.606; C 3.141 0.043 0.873; C 1.809 1.809 1.767; H -1.001 1.821 -1.605; H 0.229 0.846 -2.411; H 0.663 3.137 -0.430; H 1.348 3.002 -2.027; H 2.724 1.090 -1.349; H 3.088 2.528 -0.390; H 4.090 0.561 1.073; H 3.280 -0.617 0.016; H 2.891 -0.570 1.740; H 1.578 1.178 2.626; H 0.956 2.462 1.588; H 2.680 2.434 2.012"}}, {"species": "dmp", "name": "3-dimethylaminopropyl radical", "formula": "C5H12N", "smiles": "[CH2]CCN(C)C", "spin": "doublet", "⟨S²⟩_in_ωB97M-V": 0.753}], "run_times": ["search over shapes, conformers and spins, with the learned potential OrbMol-v2, 3 runs (18 to 37 atoms): 28 to 249 s each on 4 vCPUs (AMD EPYC).", "PBE0-D3(BJ) relaxations and vibrations, in the DFT code (37 atoms): 403 s on 16 vCPUs (AMD EPYC).", "single points in four functionals, with PBE0's charges and bond orders, in the DFT code (37 atoms): 282 s on 16 vCPUs (AMD EPYC).", "PBE0-D3(BJ) relaxations and vibrations, in the DFT code, 2 runs (18 to 19 atoms): 72 to 195 s each on 8 vCPUs (AMD EPYC).", "single points in four functionals, with PBE0's charges and bond orders, in the DFT code, 2 runs (18 to 19 atoms): 45 to 115 s each on 8 vCPUs (AMD EPYC).", "CCSD(T) in a triple-zeta basis, and MP2 in a quadruple-zeta one, in the DFT code (37 atoms): 108 s on one H100.", "CCSD(T) in a triple-zeta basis, and MP2 in a quadruple-zeta one, in the DFT code, in which at least one calculation stopped for want of memory (19 atoms): 259 s on 16 vCPUs (AMD EPYC).", "CCSD(T) in a triple-zeta basis, and MP2 in a quadruple-zeta one, in the DFT code (19 atoms): 1,761 s on 32 vCPUs (Intel Xeon).", "CCSD(T) in a triple-zeta basis, and MP2 in a quadruple-zeta one, in the DFT code (18 atoms): 506 s on 16 vCPUs (AMD EPYC).", "PBE0-D3(BJ) single points of the two unrelaxed fragments, in the DFT code (19 atoms): 10 s on 8 vCPUs (AMD EPYC)."]}